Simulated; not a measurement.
{"formula": "Ni3Te2", "space_group": "C2/m", "property": "relaxed structure and formation energy", "method": {"name": "r²SCAN+rVV10", "program": "dft", "known_error": "On layered crystals in our tests, it missed measured formation enthalpies by 0.08 eV per atom and volumes by 1.9% on average. Its competing phases and elements may have used any of our builds. Put on one zero, their energies agreed within 0.13 meV per atom in nine of ten, but about one magnetic run in fifty ended in another state."}, "notes": ["A learned potential took the relaxation's first steps, and DFT finished it. No distortion of lower symmetry was looked for, except any that an order of spins or orbitals brings, so the crystal may be unstable against one.", "The values with spin–orbit coupling rest on a further run, with no atom moved. All the others leave it out.", "The hull is built from a list of measured and predicted phases of these elements, in the same method. Most of those were relaxed by a learned potential and then loosely by DFT, which in a few left the potential's cell as it was.", "In our tests the cohesive energies of 22 transition metals missed by 0.4 eV per atom on average, and a compound carries its elements' errors in proportion.", "The states at the Fermi level are averaged over about 0.1 eV.", "A label such as Ni1 counts that element's sites, in the structure's order.", "The formation energy is relative to ferromagnetic fcc Ni and trigonal Te."], "caution": "Some of these results are doubtful; see the notes after them.", "structure": {"cell": {"a": 6.793, "b": 3.979, "c": 7.008, "beta": 108.18}, "sites": [["Ni", "2a", 0, 0, 0], ["Ni", "4i", 0.3762, 0, 0.1234], ["Te", "4i", 0.2395, 0, 0.726]], "relaxed_in": "r²SCAN+rVV10", "before_relaxation": {"source": "a calculated one from the Alexandria database", "space_group": "P-3m1", "cell": {"a": 4.069, "c": 6.713}, "sites": [["Ni", "1a", 0, 0, 0], ["Ni", "2d", "1/3", "2/3", 0.1274], ["Te", "2d", "1/3", "2/3", 0.7382]]}}, "values": {"formation_energy_eV_per_atom": -0.141, "energy_above_hull_meV_per_atom": 26, "cohesive_energy_eV_per_atom": 4.09, "band_gap_eV": 0.0, "states_at_fermi_level_per_eV_per_atom": 0.74, "unenhanced_sommerfeld_coefficient_mJ_per_K2_per_mol_of_atoms": 1.75, "density_g_per_cm3": 7.96, "volume_Å3_per_atom": 18.0, "magnetic_order": "none", "list_of_orders": [{"order": "spins opposed in 2/3 of the Ni1–Ni1 pairs at 3.95 Å and all at 6.91 Å (0.3 μB on Ni)", "energy_meV_per_magnetic_atom": -2.6}, {"order": "parallel spins (0.3 μB on Ni)", "energy_meV_per_magnetic_atom": 0}], "formation_energy_with_spin_orbit_eV_per_atom": -0.134, "band_gap_with_spin_orbit_eV": 0.0, "states_at_fermi_level_with_spin_orbit_per_eV_per_atom": 0.75, "dimensions_of_bonding": 2, "is_polar": false, "nearest_neighbours_Å": {"Ni–Ni": 2.42, "Ni–Te": 2.49}, "neighbours": {"Ni1": "6 Ni (4 at 2.42 and 2 at 2.43 Å) and 6 Te (2 at 2.88 and 4 at 2.94 Å)", "Ni2": "6 Ni (3 at 2.42 to 2.43 and 3 at 2.76 to 2.83 Å) and 4 Te (3 at 2.49 and 1 at 2.65 Å) [NiTe₄ tetrahedron, angles 104 to 115°]", "Te": "7 Ni at 2.49 to 2.94 Å"}, "lowest_mixture_of_other_formulas": [{"formula": "NiTe", "space_group": "R3m", "share_of_atoms": 0.8, "formation_energy_eV_per_atom": -0.208, "structure_is_by_analogy": true}, {"formula": "Ni", "share_of_atoms": 0.2}], "energy_above_that_mixture_meV_per_atom": 25}, "measured": ["Measured on Ni3Te2 (P21/m): volume 17.41 Å³/atom (diffraction)."], "notes_on_the_results": {"notes": ["The crystal's relaxation began in space group P-3m1 with 5 atoms in the primitive cell, and didn't keep that symmetry.", "Through its 6 Te, Ni1 shares faces with 6 Ni, edges with 6 Ni, and corners with 6 Ni (Ni–Te–Ni 117 to 118°). Through its 4 Te, Ni2 shares faces with 3 Ni, edges with 3 Ni, and corners with 9 Ni (Ni–Te–Ni 104 to 118°).", "The strongest bonds, judged by their lengths, form layers, and the shortest contact between those is Te–Te at 3.77 Å.", "The crystal lies 26 meV per atom above another structure of this formula, one built by analogy with a form of Ni₃Se₂, in space group R32. That structure has a formation energy of −0.168 eV per atom and 17.3 Å³ per atom, and is listed with 5 atoms in its primitive cell. On its own mesh of k-points, that structure's gap is zero in r²SCAN+rVV10.", "Another structure of this formula, a measured one (COD 1533591) in space group P2_1/m, lies 17 meV per atom below the crystal.", "This is the lowest state found from nine collinear starts. The list's distances and energies, per magnetic atom, are from rougher runs with fewer k-points, on the structure relaxed from parallel spins. With the two compared states relaxed and with the full k-points, this state lies 112 meV per magnetic atom below parallel spins. The atoms that count as magnetic here are 1/3 of the Ni."]}, "run_times": {"relaxation_and_ground_state": ["The learned potential PET-OMat, first guess at the structure, which DFT may not use (5 atoms): 10 s on 4 vCPUs (Intel Xeon).", "r²SCAN+rVV10 single point, 15 runs (5 atoms): from 9 s (375 k-points, light settings) to 29 s (576 k-points, spin-polarised, light settings) on 4 vCPUs (Intel Xeon), summing to 3.9 min.", "r²SCAN+rVV10 single point, 5 runs: from 7 s (10 atoms, 96 k-points, spin-polarised, light settings) to 11 s (10 atoms, 250 k-points, spin-polarised, light settings) on 16 vCPUs (AMD EPYC), summing to 44 s.", "r²SCAN+rVV10 relaxation, 5 runs (spin-polarised): from 11 s (5 atoms, 450 k-points, 7 steps) to 1.9 min (10 atoms, 768 k-points, 16 steps) on 16 vCPUs, summing to 4.3 min.", "r²SCAN+rVV10 single point (10 atoms, 225 k-points, spin-polarised, light settings): 76 s on 4 vCPUs (Intel Xeon).", "r²SCAN+rVV10 single point with band energies (5 atoms, 500 k-points, bands at 649 k-points): 7 s on 16 vCPUs (AMD EPYC).", "r²SCAN+rVV10 single point with density of states (5 atoms, 240 k-points, 1,920-point k-mesh for the density of states): 6 s on 16 vCPUs (AMD EPYC).", "r²SCAN+rVV10+SOC single point with density of states (5 atoms, 240 k-points, 1,920-point k-mesh for the density of states): 16 s on 16 vCPUs (AMD EPYC).", "Together these used 1.8 vCPU-hours."]}}